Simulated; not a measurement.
{"formula": "ScNi2RuC", "space_group": "P4/mmm", "property": "orbital make-up of the electronic states", "method": {"name": "r²SCAN, with Löwdin's projections of the states", "program": "our DFT code", "known_error": "In our tests on 61 crystals, our DFT code and VASP agreed within 0.05 eV on a centre and 1 point on a share nine times in ten, but another choice of orbitals often changes a share by 10 to 60% of itself, and typically moves a centre by 0.1 eV, or by 0.3 for an early metal's d and 0.7 for a metal's p."}, "notes": ["Our DFT code projects the states on free atoms' orbitals, made orthogonal by Löwdin's method, and our own script averages over energy, so counts and shares are approximate.", "A shell's centre is the mean energy of the middle 80% of its filled states, over all its element's atoms, and its marks are the means around their 10% and 90% points. Its count includes its share of the bonds, so a formally empty shell has one too.", "Energies are from the Fermi level, and states are counted down to −12 eV, or −17 for Sc 3d and C 2p. A shell may have gaps between its marks, so its centre is a mean and needn't be a level. Weight in a distant band can pull a mark far out, and the centre too.", "Densities of states are of both spins, and are converged to about 5%, except beside narrow peaks and in dips. Those at the Fermi level are averaged over about 0.1 eV, so beside a steep edge they take in its tail.", "The rest of the states lies in shells that aren't named, such as most elements' outer s, or in no orbital, as between the atoms. Most metals' empty p shells aren't projected on, so their neighbours' counts and shares take in part of that weight.", "The d shell of Sc is wide enough to take in part of the neighbours' states, so its weight in the filled states and at the Fermi level can be too high."], "values": {"filled_shells": {"Sc 3d": {"electrons_per_atom": 1.8, "centre_eV": -3.02, "lower_mark_eV": -5.3, "upper_mark_eV": -1.5}, "Ni 3d": {"electrons_per_atom": 8.8, "centre_eV": -2.51, "lower_mark_eV": -4.4, "upper_mark_eV": -1.2}, "Ru 4d": {"electrons_per_atom": 7.2, "centre_eV": -3.13, "lower_mark_eV": -6.1, "upper_mark_eV": -1.2}, "C 2p": {"electrons_per_atom": 3.4, "centre_eV": -5.97, "lower_mark_eV": -7.6, "upper_mark_eV": -2.6}}, "states_at_the_fermi_level_per_eV_per_atom": 0.45, "mean_states_per_eV_per_atom_in_ranges_from_the_fermi_level": {"−1.5 to 0 eV": 0.55, "−0.3 to 0 eV": 0.42, "0 to 0.3 eV": 0.51, "0 to 1.5 eV": 0.63}, "shares_at_the_fermi_level_percent": {"Ni 3d": 40, "Ru 4d": 28, "C 2p": 12, "Sc 3d": 7, "the rest": 13}, "states_at_the_fermi_level_per_eV_per_atom_of_its_element": {"Sc 3d": 0.15, "Ni 3d": 0.45, "Ru 4d": 0.62, "C 2p": 0.27}}, "structure": {"cell": {"a": 3.863, "c": 4.016}, "sites": [["Sc", "1a", 0, 0, 0], ["Ni", "2e", 0, 0.5, 0.5], ["Ru", "1c", 0.5, 0.5, 0], ["C", "1d", 0.5, 0.5, 0.5]], "relaxed_in": "r²SCAN", "starting_structure": "a calculated one from the Alexandria database"}, "ground_state": {"method": "r²SCAN", "program": "our DFT code", "energy_above_hull_meV_per_atom": 26, "magnetic_order": "none"}, "notes_on_the_results": {"notes": ["Within 1.5 eV of the Fermi level the density of states, per eV and atom and averaged over about 0.1 eV, is highest (1.12) at the lower end of that range. Within 1.5 eV of the Fermi level it is lowest (0.073) at −0.60 eV."]}, "run_times": {"this_property": ["Our DFT code, r²SCAN single point with density of states (5 atoms, 9×9×9 k-mesh, 4,624-point k-mesh for the density of states): 22 s on 4 vCPUs (AMD EPYC)."]}}